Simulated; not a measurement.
{"material": "amorphous SiO₂/largely crystalline HfO₂ with an oxide layer of 75% P and 25% Ga", "family": "dipole layers between amorphous silica and largely crystalline hafnia", "design": {"dopant": "P", "codopant": "Ga", "share": 25}, "added_cations_1e14_per_cm2": {"Ga": 1.81, "P": 5.44}, "method": "Learned potentials made this structure. NEP89 quenched the two films, and PET-MAD relaxed them, and then, with every mass set to 25 u, melted the middle of the stack at 5000 K, held it at 3200 K for 4.5 ps, cooled it to 1400 K in 9 ps and then to 100 K, and relaxed it. r²SCAN at 500 eV (PAW, Γ point, dipole correction) then relaxed it for up to 12 steps, towards 0.12 eV/Å. Atoms tagged 0 stayed where the potentials put them, and those tagged 2 moved as one body. The undoped stacks' and crystalline oxides' values were calculated beforehand in the DFT code, with the same PAW files. A threshold shift is the vacuum step of a blank, which is the same stack with a layer of HfO₂, less this stack's. In trials with P alone, no chain of bonds joined the silica to the hafnia in 3 of 16 cells. The shift of such a cell is that of two separate faces with the oxide between them, and not of a bonded gate stack.", "check_against_measurements": "This method missed its check: for six elements, differences between mean shifts were 0.32 V off, where 0.25 was allowed and predicting no change gives 0.44. That supports a large change's direction, and not its size. The other quantities are unchecked. No measured shift was compared for Ga. No measured shift was compared for P.", "limits": "There is no silicon channel, gate metal or fixed charge, and the layer was put at the interface by hand. The potentials have no explicit long-range electrostatics. PET-MAD's energies favour large dipoles more than r²SCAN's do, so it probably exaggerates differences between layers. The slab's free faces can set its gap. The melt's height is fixed by an assumed volume for each oxide, which the added thickness mostly repeats.", "note": "This is one small glass. Its step scatters from glass to glass by 0.6 to 1.2 V, depending on the layer, so only the mean of many is a prediction. A state's shares are as the DFT code divides it among the atoms, and another division would give other shares.", "zero_of_the_shifts": "The blank only adds HfO₂ to HfO₂, which should shift nothing, yet its vacuum step lies 0.26 ± 0.05 V from that of the stack with no layer, for an unknown cause. So the zero of these shifts is unsure by about that much, and those from the blank were mostly more negative than the measured ones.", "threshold_shift_of_all_cells_V": {"mean": -0.287, "standard_error": 0.1, "cells": 124, "mean_from_the_stack_with_no_layer": -0.021}, "r2SCAN": {"vacuum_step_hafnia_less_silica_eV": 1.095, "slab_gap_eV": 2.807, "highest_filled_state_shares": {"O": 0.95, "Si": 0.0, "Hf": 0.05, "Ga": 0.0, "P": 0.0}, "lowest_empty_state_shares": {"O": 0.65, "Si": 0.25, "Hf": 0.0, "Ga": 0.07, "P": 0.02}, "threshold_shift_V": -2.093, "largest_force_left_eV_per_angstrom": 0.12, "dopants": {"Ga": {"effective_coordination_number": 3.93, "oxygen_bond_angstrom": 1.842, "share_of_its_oxygens_on_Si": 0.12, "share_of_its_oxygens_on_Hf": 0.25}, "P": {"effective_coordination_number": 3.86, "oxygen_bond_angstrom": 1.534, "share_of_its_oxygens_on_Si": 0.19, "share_of_its_oxygens_on_Hf": 0.43}}, "Si_O_Si_bridges": 45, "oxygens_on_one_Si": 6, "O_O_bonds": 0}, "structure_from_the_learned_potentials": {"cell_angstrom": [10.5, 10.5, 30.0], "elements": "O O Si Si Si Si O Si O O O Si O O O O O O O O Si Si Si Si O O O O O O O Si O O O O O O Si O Si O O O Si Si Si Si O O Si Si Si O O O Si O O O O O O Si Si Si O O O O O O Hf O O O Hf O Hf O O Hf Hf O Hf O O O O Hf O Hf Hf O O O O O O O O O O O O O O O O Hf O O Hf Hf O Hf O O O O Hf Hf Hf O Hf Hf Hf Hf O O O O O O Hf O O O O Hf Hf O O Hf O Ga O P P P P Ga P O O O O O O O O O O P O O O O O O", "tags": "01000011111001110101001001000010001001101101101111101111101100010011000011211122222122212221112211222121211111121222211212121221121122211211212111111111111111111111111111", "positions_angstrom": [[1.488, 1.186, 7.012], [3.914, 1.629, 9.954], [5.208, 3.607, 6.356], [2.001, 6.512, 8.577], [0.108, 1.765, 7.707], [2.524, 10.424, 6.786], [0.291, 3.538, 11.273], [8.279, 0.712, 11.932], [3.132, 3.641, 11.73], [4.306, 1.412, 12.61], [7.359, 2.034, 11.866], [10.142, 4.735, 8.006], [2.964, 9.984, 8.305], [6.829, 7.807, 10.299], [4.011, 9.699, 10.499], [8.194, 10.493, 13.354], [0.076, 7.246, 5.213], [8.029, 8.71, 15.158], [6.92, 10.474, 6.225], [5.768, 10.296, 14.34], [5.449, 0.636, 6.559], [6.545, 5.991, 6.498], [5.59, 6.958, 10.994], [3.738, 6.014, 6.221], [5.057, 3.62, 7.973], [6.512, 3.75, 10.081], [7.717, 6.801, 5.742], [5.443, 2.107, 5.879], [2.614, 6.814, 5.388], [1.752, 9.341, 5.854], [1.88, 7.212, 9.98], [5.653, 4.68, 9.036], [9.348, 0.839, 7.197], [1.266, 7.563, 7.581], [9.66, 8.344, 10.275], [9.539, 5.99, 7.186], [3.376, 6.123, 7.806], [3.535, 9.49, 13.125], [9.766, 4.755, 10.934], [9.103, 8.836, 6.327], [4.322, 0.245, 13.735], [0.278, 1.73, 9.313], [10.342, 3.314, 7.226], [9.807, 1.105, 11.665], [7.092, 3.587, 11.577], [9.23, 7.217, 6.142], [3.341, 2.057, 11.428], [7.396, 10.219, 14.716], [4.993, 5.724, 10.113], [9.272, 4.602, 9.383], [0.438, 1.952, 10.912], [4.172, 0.146, 9.184], [3.229, 8.838, 11.668], [8.412, 4.504, 11.798], [10.463, 6.175, 11.361], [1.556, 8.616, 11.776], [0.553, 7.634, 10.871], [7.96, 9.428, 8.422], [1.84, 1.398, 11.492], [7.758, 10.148, 10.855], [6.523, 4.466, 5.93], [3.907, 4.44, 5.793], [3.986, 0.092, 6.039], [8.082, 8.863, 9.945], [1.427, 7.761, 5.964], [8.323, 10.082, 6.995], [6.286, 6.44, 12.417], [4.196, 7.551, 11.552], [5.176, 6.732, 6.031], [1.083, 5.178, 8.617], [6.45, 5.825, 8.148], [5.37, 0.556, 8.178], [7.579, 1.438, 20.687], [1.334, 5.726, 13.989], [7.551, 4.205, 22.965], [9.162, 0.155, 21.093], [7.506, 1.996, 17.382], [9.431, 2.736, 20.819], [7.552, 7.986, 24.344], [0.557, 6.739, 22.763], [4.052, 4.211, 22.975], [5.802, 5.322, 23.248], [4.05, 7.989, 24.35], [9.295, 5.437, 21.138], [5.802, 0.077, 23.257], [0.552, 4.21, 22.974], [9.301, 1.44, 24.737], [5.819, 0.457, 21.072], [2.301, 1.445, 24.744], [4.051, 2.741, 24.368], [5.802, 1.442, 24.734], [0.47, 6.665, 20.529], [7.715, 6.907, 20.62], [2.411, 2.817, 20.845], [2.302, 9.137, 24.781], [2.302, 3.889, 24.787], [9.048, 3.249, 17.205], [3.213, 2.451, 16.846], [9.298, 3.885, 24.786], [0.554, 9.464, 22.964], [4.044, 1.492, 22.781], [7.535, 8.405, 19.4], [2.3, 6.695, 24.728], [4.422, 2.999, 18.876], [7.55, 1.487, 22.779], [7.663, 5.463, 19.171], [8.072, 0.601, 18.747], [5.794, 5.818, 21.072], [1.812, 7.08, 16.084], [6.063, 5.876, 16.9], [7.455, 2.922, 19.268], [4.04, 6.74, 22.764], [9.333, 9.41, 19.425], [0.554, 7.987, 24.349], [5.804, 9.133, 24.776], [2.302, 0.083, 23.262], [7.552, 9.46, 22.958], [0.788, 8.366, 19.483], [9.405, 7.973, 20.946], [4.05, 9.464, 22.965], [2.283, 9.636, 19.336], [0.552, 2.74, 24.369], [4.086, 1.8, 20.798], [9.303, 6.69, 24.716], [0.737, 1.798, 20.554], [9.302, 5.321, 23.248], [2.301, 5.327, 23.253], [3.929, 6.618, 20.359], [5.105, 5.949, 18.696], [5.805, 3.887, 24.787], [6.288, 5.566, 14.789], [2.372, 0.265, 21.09], [5.8, 6.693, 24.715], [0.553, 1.492, 22.782], [7.552, 2.738, 24.365], [5.677, 3.051, 21.079], [0.578, 0.338, 19.138], [9.3, 9.13, 24.774], [3.596, 0.791, 18.756], [9.323, 4.168, 19.372], [9.303, 0.077, 23.257], [0.591, 3.078, 18.823], [7.55, 6.734, 22.76], [5.999, 4.301, 19.54], [2.699, 6.539, 18.439], [2.698, 4.558, 13.252], [3.299, 0.804, 14.968], [3.003, 7.328, 17.194], [8.846, 7.834, 16.193], [0.828, 6.082, 15.411], [5.68, 5.411, 13.431], [0.348, 3.15, 17.036], [4.246, 1.86, 17.881], [7.762, 0.802, 15.805], [2.873, 3.249, 14.546], [6.032, 4.03, 12.776], [5.463, 1.372, 17.172], [4.267, 6.896, 16.426], [4.173, 5.593, 13.51], [6.294, 3.996, 17.256], [9.525, 8.653, 17.232], [2.271, 5.783, 21.064], [9.978, 6.962, 15.301], [2.585, 2.085, 15.445], [10.452, 5.718, 18.915], [1.109, 1.945, 15.777], [7.875, 6.785, 16.689], [3.665, 8.48, 20.235], [0.671, 4.827, 16.214], [2.919, 8.828, 17.434]]}, "structure_after_r2SCAN": {"cell_angstrom": [10.5, 10.5, 30.0], "elements": "O O Si Si Si Si O Si O O O Si O O O O O O O O Si Si Si Si O O O O O O O Si O O O O O O Si O Si O O O Si Si Si Si O O Si Si Si O O O Si O O O O O O Si Si Si O O O O O O Hf O O O Hf O Hf O O Hf Hf O Hf O O O O Hf O Hf Hf O O O O O O O O O O O O O O O O Hf O O Hf Hf O Hf O O O O Hf Hf Hf O Hf Hf Hf Hf O O O O O O Hf O O O O Hf Hf O O Hf O Ga O P P P P Ga P O O O O O O O O O O P O O O O O O", "tags": "01000011111001110101001001000010001001101101101111101111101100010011000011211122222122212221112211222121211111121222211212121221121122211211212111111111111111111111111111", "positions_angstrom": [[1.488, 1.186, 7.012], [3.912, 1.622, 9.903], [5.208, 3.607, 6.356], [2.001, 6.512, 8.577], [0.108, 1.765, 7.707], [2.524, 10.424, 6.786], [0.324, 3.558, 11.241], [8.308, 0.706, 11.885], [3.22, 3.637, 11.616], [4.367, 1.355, 12.521], [7.38, 2.021, 11.845], [10.142, 4.735, 8.006], [2.964, 9.984, 8.305], [6.818, 7.815, 10.288], [4.02, 9.685, 10.481], [8.28, 10.399, 13.246], [0.076, 7.246, 5.213], [8.078, 8.561, 14.969], [6.92, 10.474, 6.225], [5.846, 10.19, 14.183], [5.449, 0.636, 6.559], [6.545, 5.991, 6.498], [5.584, 6.951, 10.985], [3.738, 6.014, 6.221], [5.057, 3.62, 7.973], [6.535, 3.751, 10.057], [7.717, 6.801, 5.742], [5.443, 2.107, 5.879], [2.614, 6.814, 5.388], [1.752, 9.341, 5.854], [1.866, 7.213, 9.972], [5.653, 4.68, 9.036], [9.348, 0.839, 7.197], [1.266, 7.563, 7.581], [9.651, 8.364, 10.263], [9.539, 5.99, 7.186], [3.376, 6.123, 7.806], [3.548, 9.458, 13.083], [9.77, 4.756, 10.927], [9.103, 8.836, 6.327], [4.395, 0.19, 13.659], [0.307, 1.738, 9.298], [10.342, 3.314, 7.226], [9.827, 1.119, 11.609], [7.104, 3.57, 11.562], [9.23, 7.217, 6.142], [3.384, 2.047, 11.394], [7.467, 10.081, 14.592], [4.984, 5.721, 10.092], [9.27, 4.602, 9.373], [0.473, 1.969, 10.899], [4.172, 0.146, 9.184], [3.223, 8.82, 11.644], [8.425, 4.483, 11.783], [10.432, 6.193, 11.321], [1.544, 8.629, 11.748], [0.538, 7.646, 10.863], [7.96, 9.428, 8.422], [1.87, 1.414, 11.477], [7.746, 10.189, 10.782], [6.523, 4.466, 5.93], [3.907, 4.44, 5.793], [3.986, 0.092, 6.039], [8.071, 8.866, 9.943], [1.427, 7.761, 5.964], [8.323, 10.082, 6.995], [6.294, 6.42, 12.38], [4.175, 7.524, 11.514], [5.176, 6.732, 6.031], [1.083, 5.178, 8.617], [6.45, 5.825, 8.148], [5.37, 0.556, 8.178], [7.622, 1.25, 20.497], [1.353, 5.649, 13.763], [7.611, 3.993, 22.756], [9.207, -0.04, 20.887], [7.553, 1.862, 17.223], [9.493, 2.549, 20.62], [7.612, 7.774, 24.135], [0.616, 6.528, 22.553], [4.111, 3.999, 22.765], [5.862, 5.11, 23.039], [4.109, 7.777, 24.141], [9.325, 5.253, 20.906], [5.862, -0.134, 23.048], [0.611, 3.998, 22.765], [9.361, 1.228, 24.528], [5.874, 0.242, 20.84], [2.36, 1.233, 24.535], [4.111, 2.529, 24.159], [5.861, 1.23, 24.525], [0.527, 6.481, 20.306], [7.77, 6.737, 20.41], [2.475, 2.619, 20.648], [2.361, 8.926, 24.572], [2.361, 3.678, 24.578], [9.098, 3.096, 17.004], [3.346, 2.481, 16.65], [9.358, 3.674, 24.577], [0.614, 9.252, 22.755], [4.104, 1.28, 22.572], [7.594, 8.215, 19.161], [2.36, 6.483, 24.518], [4.518, 2.8, 18.725], [7.61, 1.276, 22.57], [7.668, 5.312, 18.898], [8.119, 0.445, 18.558], [5.869, 5.625, 20.894], [1.964, 6.885, 15.851], [6.223, 5.72, 16.886], [7.513, 2.769, 19.104], [4.099, 6.528, 22.555], [9.39, 9.242, 19.223], [0.613, 7.776, 24.14], [5.863, 8.921, 24.567], [2.361, -0.129, 23.053], [7.611, 9.248, 22.749], [0.842, 8.179, 19.264], [9.459, 7.786, 20.721], [4.109, 9.253, 22.755], [2.326, 9.452, 19.102], [0.611, 2.528, 24.16], [4.13, 1.574, 20.606], [9.362, 6.478, 24.507], [0.795, 1.608, 20.369], [9.361, 5.109, 23.039], [2.361, 5.116, 23.044], [3.973, 6.444, 20.207], [5.106, 5.708, 18.567], [5.864, 3.675, 24.578], [6.38, 5.513, 14.726], [2.439, 0.068, 20.861], [5.859, 6.481, 24.506], [0.613, 1.28, 22.572], [7.611, 2.526, 24.156], [5.739, 2.829, 20.933], [0.622, 0.158, 18.936], [9.36, 8.919, 24.565], [3.556, 0.654, 18.458], [9.367, 3.993, 19.187], [9.363, -0.135, 23.048], [0.643, 2.915, 18.644], [7.609, 6.522, 22.551], [6.037, 4.098, 19.429], [2.745, 6.369, 18.23], [2.739, 4.53, 13.137], [3.406, 0.748, 14.888], [3.12, 7.161, 17.01], [8.94, 7.724, 16.009], [0.893, 5.977, 15.213], [5.709, 5.383, 13.411], [0.397, 3.058, 16.873], [4.298, 1.725, 17.677], [7.839, 0.657, 15.669], [2.869, 3.127, 14.323], [6.032, 4.005, 12.728], [5.509, 1.216, 16.972], [4.425, 6.755, 16.308], [4.205, 5.553, 13.491], [6.361, 3.818, 17.058], [9.616, 8.591, 17.005], [2.317, 5.592, 20.849], [10.087, 6.903, 15.095], [2.653, 2.025, 15.313], [10.501, 5.532, 18.695], [1.2, 1.815, 15.675], [8.031, 6.645, 16.516], [3.711, 8.296, 20.014], [0.679, 4.698, 15.956], [2.994, 8.664, 17.215]]}, "run_times": ["melt and quench of 2 cells with the learned potential PET-MAD, 64 runs (170 atoms): 2,056 to 5,456 s each on 4 vCPUs (AMD EPYC, Intel Xeon).", "r²SCAN relaxation, 127 runs (170 atoms): 117 to 1,226 s each on 16 vCPUs (AMD EPYC, Intel Xeon).", "HSE06 single point, 4 runs (170 atoms): 515 to 1,251 s each on 16 vCPUs (AMD EPYC, Intel Xeon)."]}